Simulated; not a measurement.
{"formula": "Sr2CaIrO6", "space_group": "I4/m", "property": "electric field gradients and quadrupole couplings", "method": {"name": "r²SCAN", "program": "dft", "known_error": "These runs use the DFT code's usual PAW data, as the ground state did."}, "notes": ["The gradients are for atoms at rest. Vzz is the tensor's principal value of largest size. A coupling is the size of eQVzz/h, for the isotope's tabulated quadrupole moment Q (Stone, IAEA, INDC(NDS)-0833, 2021). A site's number counts its element's sites in the structure's order.", "Spin–orbit coupling is left out, which can move the gradients at and beside Ir. In our tests it moved some heavy elements' by next to nothing, and Bi's in Bi₂Se₃ by over half.", "The gradients are those of the magnetic state, whose order, uneven filling of the orbitals or slight distortion can give a site a gradient or an asymmetry that the structure's symmetry forbids. Where it makes a site's atoms differ, the largest is given. An NQR line leaves out the hyperfine field of that order, which would split it.", "The gradient at Ir depends on how its open d shell is filled, which spin–orbit coupling, left out here, can change. In our tests on four salts of Fe with nearly degenerate d orbitals, the splittings were mostly 1.6 to 3 times too large.", "The remaining notes are on the crystal's structure and ground state.", "The magnetic orders were compared without spin–orbit coupling, which is strong on Ir, and can change which is lowest.", "r²SCAN can choose the wrong magnetic order, or give one to a crystal that really has none."], "caution": "The crystal's structure or ground state is in some doubt; see the notes after the results.", "structure": {"cell": {"a": 5.744, "c": 8.324}, "sites": [["Sr", "4d", 0, 0.5, 0.25], ["Ca", "2a", 0, 0, 0], ["Ir", "2b", 0, 0, 0.5], ["O", "4e", 0, 0, 0.2684], ["O", "8h", 0.2105, 0.3319, 0]], "relaxed_in": "r²SCAN", "starting_structure": "a calculated one from the Open Quantum Materials Database"}, "values": {"sites": {"Sr": {"Vzz_1e21_V_per_m2": -7.34, "asymmetry": 0.0, "isotope": "87Sr", "quadrupole_coupling_size_MHz": 54.1, "highest_NQR_line_MHz": 9.02}, "Ca": {"Vzz_1e21_V_per_m2": -0.082, "asymmetry": 0.0, "isotope": "43Ca", "quadrupole_coupling_size_MHz": 0.081, "highest_NQR_line_MHz": 0.017}, "Ir": {"Vzz_1e21_V_per_m2": 3.5, "asymmetry": 0.0, "Vzz_axis": "along c (towards a neighbouring O)", "isotope": "191Ir", "quadrupole_coupling_size_MHz": 69.1, "highest_NQR_line_MHz": 34.5}, "O1": {"Vzz_1e21_V_per_m2": 6.08, "asymmetry": 0.0, "isotope": "17O", "quadrupole_coupling_size_MHz": 3.76, "highest_NQR_line_MHz": 1.13}, "O2": {"Vzz_1e21_V_per_m2": 6.85, "asymmetry": 0.26, "isotope": "17O", "quadrupole_coupling_size_MHz": 4.24, "highest_NQR_line_MHz": 1.26}}}, "ground_state": {"method": "r²SCAN", "program": "dft", "energy_above_hull_meV_per_atom": 13, "magnetic_order": "antiferromagnetic"}, "notes_on_the_results": {"notes": ["By Löwdin's projections in the DFT code, Ir's d orbitals hold 6.51 electrons, and dxy + dx²−y² − (dxz + dyz)/2 − dz² is +0.02, with z along the axis of Vzz. These counts move charge from anions to cations, so they compare only between sites with like neighbours, and to about 0.03 electron. A positive imbalance makes Vzz more positive, but uneven p orbitals, which aren't counted, often outweigh it.", "The gradient at Ir is less sure than the known error says.", "The remaining notes are on the crystal's structure and ground state.", "The crystal lies 13 meV per atom above another structure of this formula, one from the Materials Project in space group P2_1/c.", "Without a U, the gap in r²SCAN of a compound with moments on an open d shell can be several times too narrow."]}, "run_times": {"this_property": ["r²SCAN single point with electric field gradients (20 atoms, 150 k-points, spin-polarised): 32 s on 4 vCPUs (Intel Xeon).", "r²SCAN single point (20 atoms, 150 k-points, spin-polarised): 20 s on 16 vCPUs (AMD EPYC).", "Together these used 7.5 vCPU-minutes."]}}